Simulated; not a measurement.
{"formula": "Zr3NiIr2Ga2Al", "space_group": "Amm2", "property": "orbital make-up of the electronic states", "method": {"name": "r²SCAN, with Löwdin's projections of the states", "program": "our DFT code", "known_error": "In our tests on 61 crystals, our DFT code and VASP agreed within 0.05 eV on a centre and 1 point on a share nine times in ten, but another choice of orbitals often changes a share by 10 to 60% of itself, and typically moves a centre by 0.1 eV, or by 0.3 for an early metal's d and 0.7 for a metal's p."}, "notes": ["Our DFT code projects the states on free atoms' orbitals, made orthogonal by Löwdin's method, and our own script averages over energy, so counts and shares are approximate.", "A shell's centre is the mean energy of the middle 80% of its filled states, over all its element's atoms, and its marks are the means around their 10% and 90% points. Its count includes its share of the bonds, so a formally empty shell has one too.", "Energies are from the Fermi level, and states are counted down to −12 eV, or −17 for Zr 4d, Ga 4s, Ga 4p and Al 3p. A shell may have gaps between its marks, so its centre is a mean and needn't be a level. Weight in a distant band can pull a mark far out, and the centre too.", "Densities of states are of both spins, and are converged to about 5%, except beside narrow peaks and in dips. Those at the Fermi level are averaged over about 0.1 eV, so beside a steep edge they take in its tail.", "The rest of the states lies in shells that aren't named, such as most elements' outer s, or in no orbital, as between the atoms. Most metals' empty p shells aren't projected on, so their neighbours' counts and shares take in part of that weight.", "These states are calculated without spin–orbit coupling, which would split Ir 5d."], "structure": {"cell": {"a": 3.428, "b": 12.371, "c": 7.088}, "sites": [["Zr", "2a", 0, 0, 0], ["Zr", "4d", 0, 0.2013, 0.4032], ["Ni", "2a", 0, 0, 0.6028], ["Ir", "4e", 0.5, 0.1646, 0.106], ["Ga", "4e", 0.5, 0.1267, 0.7269], ["Al", "2b", 0.5, 0, 0.3535]], "relaxed_in": "r²SCAN", "starting_structure": "a calculated one from the Open Quantum Materials Database"}, "values": {"filled_shells": {"Zr 4d": {"electrons_per_atom": 3.0, "centre_eV": -2.79, "lower_mark_eV": -5.6, "upper_mark_eV": -0.5}, "Ni 3d": {"electrons_per_atom": 8.9, "centre_eV": -2.19, "lower_mark_eV": -3.3, "upper_mark_eV": -1.1}, "Ir 5d": {"electrons_per_atom": 8.0, "centre_eV": -3.25, "lower_mark_eV": -4.6, "upper_mark_eV": -1.6}, "Ga 4s": {"electrons_per_atom": 1.2, "centre_eV": -6.98, "lower_mark_eV": -9.0, "upper_mark_eV": -2.6}, "Ga 4p": {"electrons_per_atom": 2.4, "centre_eV": -3.13, "lower_mark_eV": -6.4, "upper_mark_eV": -0.6}, "Al 3p": {"electrons_per_atom": 2.3, "centre_eV": -3.17, "lower_mark_eV": -6.5, "upper_mark_eV": -0.6}}, "states_at_the_fermi_level_per_eV_per_atom": 0.42, "mean_states_per_eV_per_atom_in_ranges_from_the_fermi_level": {"−1.5 to 0 eV": 0.63, "−0.3 to 0 eV": 0.4, "0 to 0.3 eV": 0.42, "0 to 1.5 eV": 0.49}, "shares_at_the_fermi_level_percent": {"Zr 4d": 38, "Ir 5d": 21, "Ga 4p": 16, "Ni 3d": 8, "Al 3p": 7, "Ga 4s": 1, "the rest": 9}, "states_at_the_fermi_level_per_eV_per_atom_of_its_element": {"Zr 4d": 0.48, "Ni 3d": 0.29, "Ir 5d": 0.4, "Ga 4s": 0.02, "Ga 4p": 0.29, "Al 3p": 0.28}}, "ground_state": {"method": "r²SCAN", "program": "our DFT code", "energy_above_hull_meV_per_atom": 9, "magnetic_order": "none"}, "notes_on_the_results": {"notes": ["Within 1.5 eV of the Fermi level the density of states, per eV and atom and averaged over about 0.1 eV, is highest (0.89) at the upper end of that range. Within 1.5 eV of the Fermi level it is lowest (0.19) at +0.40 eV."]}, "run_times": {"this_property": ["Our DFT code, r²SCAN single point with density of states (9 atoms, 360 k-points, 2,299-point k-mesh for the density of states): 44 s on 16 vCPUs (AMD EPYC)."]}}